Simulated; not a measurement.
{"formula": "C4H6N2O6", "space_group": "P-1", "property": "Bader charges", "method": {"name": "r²SCAN+rVV10, with Bader's analysis of the density", "program": "our DFT code", "known_error": "In our tests on over 100 crystals, our DFT code's and VASP's mean charges of an element differed by 0.01 e in the median, and by about 0.3 e at most, in perchlorates, where our DFT code's match a calculation with all the electrons."}, "notes": ["Sites are numbered by element in the order of the structure's list, and are given only where an element's atoms differ by 0.05 e or more.", "A Bader charge is not an oxidation state: in a salt it's usually smaller, and in an alloy it also counts how the atoms share the space.", "Our own script averages the atoms' charges, and gives any maximum of the density on a bond between two like atoms of a non-metal or metalloid to those atoms.", "The remaining notes are on the crystal's structure and ground state.", "In a crystal of molecules, the gap in r²SCAN+rVV10 was typically 35 to 45% narrower than by G₀W₀ in our tests."], "values": {"mean_charges_e": {"C": 1.58, "H": 0.6, "O": -1.21, "N": -1.34}, "charges_of_unlike_sites_e": {"C1": 1.56, "C2": 2.02, "C3": 1.54, "C4": 1.19, "H1": 0.54, "H2": 0.53, "H3": 0.66, "H4": 0.63, "H5": 0.64, "H6": 0.62, "O1": -1.2, "O2": -1.22, "O3": -1.23, "O4": -1.22, "O5": -1.15, "O6": -1.22}, "mean_basin_volumes_Å3": {"C": 4.3, "H": 2.0, "O": 16.5, "N": 13.3}}, "structure": {"cell": {"a": 6.569, "b": 7.504, "c": 7.444, "alpha": 105.96, "beta": 93.54, "gamma": 115.82}, "sites": [["C", "2i", 0.1081, 0.3138, 0.0749], ["C", "2i", 0.1057, 0.7054, 0.6716], ["C", "2i", 0.1555, 0.1423, 0.3173], ["C", "2i", 0.2587, 0.2411, 0.1688], ["H", "2i", 0.0825, 0.8814, 0.5124], ["H", "2i", 0.1097, 0.5574, 0.8661], ["H", "2i", 0.392, 0.1583, 0.95], ["H", "2i", 0.3855, 0.8914, 0.2602], ["H", "2i", 0.4298, 0.6003, 0.6727], ["H", "2i", 0.4624, 0.7278, 0.2871], ["O", "2i", 0.1324, 0.3406, 0.9226], ["O", "2i", 0.2285, 0.0403, 0.3778], ["O", "2i", 0.2498, 0.6738, 0.5906], ["O", "2i", 0.2985, 0.0971, 0.0393], ["O", "2i", 0.4574, 0.433, 0.269], ["O", "2i", 0.4359, 0.7905, 0.1969], ["N", "2i", 0.009, 0.8145, 0.6115], ["N", "2i", 0.0363, 0.6378, 0.8204]], "relaxed_in": "r²SCAN+rVV10", "starting_structure": "a measured one from the Crystallography Open Database"}, "ground_state": {"method": "r²SCAN+rVV10", "program": "our DFT code", "energy_above_hull_meV_per_atom": 121, "magnetic_order": "none"}, "notes_on_the_results": {"notes": ["The remaining notes are on the crystal's structure and ground state.", "Its volume ends 6% smaller than in the measured structure from which it began. The calculation leaves out thermal and zero-point expansion."]}, "run_times": {"this_property": ["Our DFT code, r²SCAN+rVV10 single point with Bader charges (36 atoms, 150 k-points): 27 s on 16 vCPUs (AMD EPYC)."]}}